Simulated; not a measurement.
{"formula": "RbK2PtO2", "space_group": "Pnnm", "property": "band gap and magnetic moments under pressure", "method": {"name": "r²SCAN, from cells of slightly less and more volume with the shape and atoms relaxed, at 0 K", "program": "dft", "known_error": "In our tests of r²SCAN on nine mostly stiff crystals without moments, the gap's dE/d ln V was on average 1.0 eV from the measured one and its dE/dP 7 meV per GPa, though a soft crystal's error per GPa can be many times that, and those tests say nothing of a magnet's slopes."}, "notes": ["The slopes leave out spin–orbit coupling, which can change them.", "The remaining notes are on the crystal's structure and ground state.", "The magnetic orders were compared without spin–orbit coupling, which is strong on Pt, and can change which is lowest.", "r²SCAN can choose the wrong magnetic order, or give one to a crystal that really has none."], "caution": "Some of these results are doubtful; see the notes after them.", "structure": {"cell": {"a": 5.863, "b": 10.538, "c": 4.503}, "sites": [["Rb", "2a", 0, 0, 0], ["K", "4g", 0.4113, 0.2267, 0], ["Pt", "2c", 0, 0.5, 0], ["O", "4g", 0.2428, 0.6249, 0]], "relaxed_in": "r²SCAN", "starting_structure": "a calculated one from the Alexandria database"}, "values": {"gap_slope_with_pressure_meV_per_GPa": -14.2, "gap_slope_with_log_volume_eV": 0.36, "least_direct_gap_slope_with_log_volume_eV": 0.22, "log_moment_slope_with_log_volume": 0.11, "hydrostatic_bulk_modulus_GPa": 25.3}, "ground_state": {"method": "r²SCAN", "program": "dft", "energy_above_hull_meV_per_atom": 0, "band_gap_eV": 0.29, "band_gap_with_spin_orbit_eV": 0.3, "magnetic_order": "ferromagnetic", "kind_of_order_is_decided_in_this_method": false}, "notes_on_the_results": {"notes": ["With 1% less and more volume (steps of 0.01 in ln V), and the shape and atoms relaxed, in the same magnetic order, the pressure changes by +0.27 and −0.24 GPa, which is a bulk modulus of 25.3 GPa. Each 1% of volume changes a by 0.18%, b by 0.64% and c by 0.18%.", "The r²SCAN gap changes by −3 meV when squeezed and by +4 meV when stretched, so dE/d ln V is 0.36 eV and dE/dP is −14.2 meV per GPa.", "The least direct gap changes by −2 meV when squeezed and by +2 meV when stretched, so its dE/d ln V is 0.22 eV and its dE/dP is −8.6 meV per GPa.", "The integral of the spin density's size, which is 0.19 μB per atom, changes by −0.11% when squeezed and by +0.11% when stretched, so d ln m/d ln V is 0.11. The net moment doesn't change.", "A slope of under 1 eV in the volume is within the method's error, so even its sign is unsure.", "The remaining notes are on the crystal's structure and ground state.", "The magnetic order is undecided, since the lowest states are too close to rank with confidence.", "The gap depends on the order: in r²SCAN and on the same k-points, another state, with opposed spins and no net moment, has a gap that is 0.11 eV wider.", "Without a U, the gap in r²SCAN of a compound with moments on an open d shell can be several times too narrow."]}, "run_times": {"this_property": ["r²SCAN relaxation in a fixed cell, 6 runs (12 atoms, 140 k-points, spin-polarised): from 18 s (1 step) to 48 s (4 steps) on 16 vCPUs, summing to 2.7 min.", "r²SCAN single point with band energies, 3 runs (12 atoms, 140 k-points, bands at 111 k-points, spin-polarised): 16 to 33 s each on 16 vCPUs (Intel Xeon), summing to 81 s.", "Together these used 65 vCPU-minutes."]}}